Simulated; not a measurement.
{"formula": "CdInPSe", "space_group": "R3m", "property": "point defect", "of": {"defect": "Mg on In's site"}, "method": {"name": "r²SCAN+rVV10 supercell at one k-point, searched from several starting structures in PBEsol, corrected for its size, and set against HSE06's band edges", "program": "VASP 6.6.1, with our DFT code for the band edges and the permittivity, and pydefect 0.10.1 for the correction", "known_error": "Twenty-four acceptors' levels were 0.26 eV from measured ones on average, and mostly too deep; formation energies were 0.5 eV off for Schottky and Frenkel pairs, nearly all in halides, and a like calculation of neutral oxygen vacancies was 0.8 eV off."}, "notes": ["Charges from +1 to −1 were calculated, in a supercell of 48 atoms whose images lie 11.2 Å apart. There, at one mean-value k-point, away from Γ, VASP relaxed ten defect structures with PBEsol, and then, with r²SCAN+rVV10, the best at each charge that the defect held. A relaxation stops, often at its first step in the second functional, once it is predicted to gain under 4 meV more in the first or 8 meV in the second, and that gain is counted. One that runs out of steps may have up to 50 meV left. The size correction (after Kumagai and Oba) uses a static permittivity of 11.3 to 11.4 by axis.", "Only the nearest neighbours are listed, so longer bonds may be left out."], "caution": "Some of these results are doubtful; see the notes after them.", "structure": {"cell": {"a": 4.211, "c": 20.953}, "sites": [["Cd", "3a", 0, 0, 0], ["In", "3a", 0, 0, 0.4903], ["P", "3a", 0, 0, 0.1207], ["Se", "3a", 0, 0, 0.6165]], "relaxed_in": "r²SCAN+rVV10", "starting_structure": "a calculated one, made by putting other elements into a structure from the Materials Project or the Crystallography Open Database and relaxing it with the learned potential PET-OMat"}, "values": {"host_band_gap_eV": 1.36, "stable_charges": [0, -1], "transition_levels": [{"charges": "0/-1", "above_valence_band_eV": 0.05, "below_conduction_band_eV": 1.31, "kind": "shallow acceptor"}], "formation_energy_with_fermi_level_at_valence_band_top_eV": {"0": 1.61, "-1": 1.66}, "formation_energy_with_fermi_level_in_mid_gap_eV": 0.97, "growth_for_these_energies": {"favours_the_defect": "most", "chemical_potentials_from_elements_at_0_K_eV": {"Mg": -1.54, "In": -0.46}, "in_equilibrium_with": ["the phases into which the crystal would decompose, in its place", "solid CdSe from the Materials Project", "solid InP from the Materials Project", "solid CdP₂ from the Materials Project", "solid Cd₃P₂ from the Materials Project", "solid MgSe from the Materials Project"]}}, "ground_state": {"method": "r²SCAN+rVV10", "program": "our DFT code", "energy_above_hull_meV_per_atom": 18, "magnetic_order": "none"}, "notes_on_the_results": {"notes": ["Aligned by the mean electrostatic potential, HSE06's valence-band top lies 0.24 eV below r²SCAN+rVV10's, and its conduction-band bottom 0.17 eV above r²SCAN+rVV10's, whose gap is 0.96 eV with the supercell's settings. Unless it is said below, a deep level stays put while those edges move, so its depth changes by that edge's shift.", "The level (0/−1) is shallow: no deeper state of its hole was found by a search that began in PBEsol, and a hydrogen-like model with a calculated band mass of 0.44 free-electron masses binds it by roughly 0.046 eV.", "At a charge of −1, it has 3 P at 2.50 Å and 1 Se at 2.55 Å, where In had 3 P at 2.55 Å and 1 Se at 2.64 Å.", "These energies put the crystal 18 meV per atom above its competing phases of other formulas, which is within the functional's error, so it is taken as level with them, which narrows the chemical potentials' range or fixes them.", "With the Fermi level at the valence-band top, the formation energy is 2.66 eV at a charge of +1. By these runs that charge is never stable, and in a larger cell the defect may not keep it.", "The remaining notes are on the crystal's structure and ground state.", "At its size, the gap in r²SCAN+rVV10 is typically 20 to 40% too narrow, by our tests, and can be under half the real one."]}, "run_times": {"this_property": ["Our DFT code, r²SCAN single point, 2 runs (4 atoms): 6 s (108 k-points) and 8 s (392 k-points) on 4 vCPUs (AMD EPYC).", "Our DFT code, r²SCAN single point with band energies, 5 runs (4 atoms): from 7 s (242 k-points, bands at 12 k-points) to 17 s (242 k-points, bands at 150 k-points) on 4 vCPUs (AMD EPYC), summing to 50 s.", "Our DFT code, HSE06 single point with band energies (4 atoms, 196 k-points, bands at 1 k-point): 36 s on 16 vCPUs (AMD EPYC).", "Our DFT code, r²SCAN DFPT Γ-point phonons, permittivity and Born charges with their ground state (4 atoms, 242 k-points, 1,323-point k-mesh for the density and further k-points of its own for the field's response): 41 s on 16 vCPUs (AMD EPYC).", "pydefect, finite-size charge corrections, 9 runs: 2 to 4 s each on 4 vCPUs (AMD EPYC), summing to 24 s.", "Its runs, timed or not, include those on the perfect crystal, and any on an element, but not those behind its hull of competing phases."]}}